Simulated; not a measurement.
{"formula": "C10H8Cl2N2OSV", "space_group": "P-1", "property": "orbital make-up of the electronic states", "method": {"name": "r²SCAN+rVV10, with Löwdin's projections of the states", "program": "our DFT code", "known_error": "In our tests on 61 crystals, our DFT code and VASP agreed within 0.05 eV on a centre and 1 point on a share nine times in ten, but another choice of orbitals often changes a share by 10 to 60% of itself, and typically moves a centre by 0.1 eV, or by 0.3 for an early metal's d and 0.7 for a metal's p."}, "notes": ["Our DFT code projects the states on free atoms' orbitals, made orthogonal by Löwdin's method, and our own script averages over energy, so counts and shares are approximate.", "A shell's centre is the mean energy of the middle 80% of its filled states, over all its element's atoms, and its marks are the means around their 10% and 90% points. Its count includes its share of the bonds, so a formally empty shell has one too.", "What a shell has below the lowest energy that is counted, as in the 2s bands of N, O and F, is left out, so its count can be short.", "Energies are from the valence-band top, and states are counted down to −12 eV. A shell may have gaps between its marks, so its centre is a mean and needn't be a level. Weight in a distant band can pull a mark far out, and the centre too.", "The shares of the highest filled and the lowest empty state are means over any states that are degenerate with them. Those within 0.3 eV can differ, since a flatter band nearby can outweigh that state.", "The rest of the states lies in shells that aren't named, such as most elements' outer s, or in no orbital, as between the atoms. Most metals' empty p shells aren't projected on, so their neighbours' counts and shares take in part of that weight.", "The remaining notes are on the crystal's structure and ground state.", "Without a U, the gap in r²SCAN+rVV10 of a compound with moments on an open d shell can be several times too narrow.", "r²SCAN+rVV10 can choose the wrong magnetic order, or give one to a crystal that really has none."], "caution": "The crystal's structure or ground state is in some doubt; see the notes after the results.", "values": {"filled_shells": {"N 2p": {"electrons_per_atom": 3.2, "centre_eV": -5.55, "lower_mark_eV": -9.2, "upper_mark_eV": -2.9}, "H 1s": {"electrons_per_atom": 0.6, "centre_eV": -6.56, "lower_mark_eV": -9.6, "upper_mark_eV": -4.1}, "V 3d": {"electrons_per_atom": 3.2, "centre_eV": -3.17, "lower_mark_eV": -4.9, "upper_mark_eV": 0.0}, "C 2p": {"electrons_per_atom": 2.6, "centre_eV": -5.71, "lower_mark_eV": -9.6, "upper_mark_eV": -2.4}, "O 2p": {"electrons_per_atom": 4.5, "centre_eV": -3.96, "lower_mark_eV": -4.4, "upper_mark_eV": -2.9}, "S 3p": {"electrons_per_atom": 3.9, "centre_eV": -3.76, "lower_mark_eV": -7.8, "upper_mark_eV": -1.4}, "Cl 3p": {"electrons_per_atom": 5.6, "centre_eV": -2.54, "lower_mark_eV": -3.8, "upper_mark_eV": -1.6}}, "shares_within_0.3_eV_of_the_valence_band_top_percent": {"V 3d": 73, "Cl 3p": 17, "C 2p": 6, "S 3p": 1, "N 2p": 1, "the rest": 1}, "shares_within_0.3_eV_of_the_conduction_band_bottom_percent": {"C 2p": 47, "V 3d": 27, "N 2p": 13, "O 2p": 3, "Cl 3p": 3, "S 3p": 1, "the rest": 6}, "shares_of_the_highest_filled_state_percent": {"V 3d": 74, "Cl 3p": 17, "C 2p": 6, "S 3p": 1, "N 2p": 1, "the rest": 1}, "shares_of_the_lowest_empty_state_percent": {"C 2p": 51, "V 3d": 24, "N 2p": 13, "Cl 3p": 3, "S 3p": 1, "O 2p": 1, "the rest": 6}}, "structure": {"cell": {"a": 7.289, "b": 7.73, "c": 12.504, "alpha": 75.14, "beta": 78.17, "gamma": 63.14}, "sites": [["N", "2i", 0.1615, 0.4205, 0.1906], ["N", "2i", 0.3279, 0.3676, 0.3824], ["H", "2i", 0.0572, 0.2167, 0.1829], ["H", "2i", 0.0671, 0.0869, 0.8907], ["H", "2i", 0.1693, 0.6693, 0.6138], ["H", "2i", 0.2003, 0.8284, 0.4138], ["H", "2i", 0.2619, 0.5304, 0.9027], ["H", "2i", 0.2352, 0.3092, 0.6595], ["H", "2i", 0.3231, 0.1746, 0.9421], ["H", "2i", 0.3354, 0.128, 0.5054], ["V", "2i", 0.4395, 0.2097, 0.252], ["C", "2i", 0.0225, 0.3724, 0.1649], ["C", "2i", 0.0434, 0.239, 0.8776], ["C", "2i", 0.1275, 0.6107, 0.1715], ["C", "2i", 0.1543, 0.4857, 0.8822], ["C", "2i", 0.1867, 0.289, 0.9047], ["C", "2i", 0.2112, 0.584, 0.549], ["C", "2i", 0.2294, 0.6741, 0.4383], ["C", "2i", 0.2477, 0.3861, 0.5747], ["C", "2i", 0.2862, 0.5606, 0.3572], ["C", "2i", 0.3057, 0.2824, 0.4892], ["O", "2i", 0.3792, 0.0298, 0.2969], ["S", "2i", 0.3124, 0.664, 0.2136], ["Cl", "2i", 0.2333, 0.9099, 0.6913], ["Cl", "2i", 0.4273, 0.7765, 0.9325]], "relaxed_in": "r²SCAN+rVV10", "starting_structure": "a measured one from the Crystallography Open Database"}, "ground_state": {"method": "r²SCAN+rVV10", "program": "our DFT code", "energy_above_hull_meV_per_atom": 263, "magnetic_order": "antiferromagnetic", "kind_of_order_is_decided_in_this_method": false}, "notes_on_the_results": {"notes": ["The remaining notes are on the crystal's structure and ground state.", "The magnetic order is undecided, since the lowest states are too close to rank with confidence.", "The gap depends on the order: in r²SCAN+rVV10 and on the same k-points, another state, with a net moment of 1.0 μB per formula unit, has a gap that is 0.13 eV narrower."]}, "run_times": {"this_property": ["Our DFT code, r²SCAN+rVV10 single point with density of states (50 atoms, 48 k-points, 360-point k-mesh for the density of states, spin-polarised): 15 min on 16 vCPUs (Intel Xeon)."]}}